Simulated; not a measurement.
{"formula": "AgBO2", "space_group": "Cc", "property": "point defect", "of": {"defect": "C on O's site", "site": ["O", "4a", 0.2612, 0.1445, 0.7315]}, "method": {"name": "DD-RSH-CAM supercell at one k-point, with the atoms held where r²SCAN left them after a search in PBEsol, and corrected for its size", "program": "VASP 6.6.1, with our DFT code for the band gap and the permittivities, and pydefect 0.10.1 for the correction", "known_error": "Four deep acceptors' levels were 0.4 to 1.2 eV deeper than measured."}, "notes": ["Only the nearest neighbours are listed, so longer bonds may be left out.", "In our tests on nine oxides of Zn, Cd or main-group metals, DD-RSH-CAM's gap was always wider than the measured one, by 0.7 eV on average. So this gap may be too wide, and levels may lie nearer one edge or both than is given.", "The remaining notes are on the crystal's structure and ground state.", "r²SCAN puts Cu's and Ag's filled d levels too high, so such a compound's gap is typically 0.8 to 1.5 eV too narrow, and can close."], "caution": "Some of these results are doubtful; see the notes after them.", "structure": {"cell": {"a": 4.263, "b": 12.31, "c": 4.413, "beta": 99.51}, "sites": [["Ag", "4a", 0, 0.2405, 0], ["B", "4a", 0.1445, 0.0493, 0.6115], ["O", "4a", 0.0832, 0.0366, 0.2938], ["O", "4a", 0.2612, 0.1445, 0.7315]], "relaxed_in": "r²SCAN", "starting_structure": "a calculated one from the Open Quantum Materials Database"}, "values": {"host_band_gap_eV": 4.57, "stable_charges": null, "transition_levels": [{"charges": "+1/0", "above_valence_band_eV": null, "below_conduction_band_eV": null}, {"charges": "0/-2", "above_valence_band_eV": null, "below_conduction_band_eV": null}]}, "ground_state": {"method": "r²SCAN", "program": "our DFT code", "energy_above_hull_meV_per_atom": 63, "magnetic_order": "none"}, "notes_on_the_results": {"notes": ["Charges from +2 to −2 were calculated, in a supercell of 72 atoms whose images lie 10.4 Å apart. There, at one mean-value k-point, away from Γ, VASP relaxed 19 defect structures with PBEsol, and then, with r²SCAN, the best at each charge that the defect held. A relaxation stops, often at its first step in the second functional, once it is predicted to gain under 4 meV more in the first or 8 meV in the second, and that gain is counted. One that runs out of steps may have up to 50 meV left. The size correction (after Kumagai and Oba) uses a static permittivity of 4.4 to 7.5 by axis. Of two sites it is on the one that is lowest at a charge of −2, by 0.95 eV in PBEsol. Its other charges were started only there, and on another site its levels may differ.", "VASP then ran DD-RSH-CAM on three of the defect's structures and on the perfect cell, with the atoms held. Those are the states that were stable in r²SCAN or might become so, and the hybrid hasn't tested any other charge. The valence-band top is the perfect cell's highest level, moved by r²SCAN's step from its k-point to the true top, and the gap of 4.6 eV is DD-RSH-CAM's by our DFT code. DD-RSH-CAM's share of exact exchange falls from 100% at short range to 30% at long range, which is the inverse of the crystal's electronic permittivity, and is half way between at 0.4 Å.", "As the Fermi level rises through the gap, the defect's charge seems to go from +1 to 0, then −2. (+1/0) isn't settled, and came out 0.51 eV above the valence-band top and 4.06 eV below the conduction-band bottom. (0/−2) isn't settled: at a charge of −1, the search for a trapped hole found only one that has at most a quarter of its orbital on any one atom, and whose depth this method can't give. Such a carrier can still be a small polaron that one atom shares with its neighbours. By r²SCAN or r²SCAN+rVV10, with the self-interaction taken out, most that we examined had over two thirds of their orbital on seven atoms. Whatever that state's energy, the charges 0 and −2 cross 2.81 eV above the valence-band top and 1.76 eV below the conduction-band bottom. The charge of 0 may not be stable at all, since the state at a charge of −1 may lie lower.", "Counting from the valence-band top, the study from r²SCAN's energies, in HSE06's gap of 2.8 eV, has (0/−2) unsettled at 1.74 eV. Not all of that study's levels are settled.", "At a charge of −2, it has 1 B at 1.52 Å and 4 Ag at 2.09 to 2.26 Å, where O had 1 B at 1.35 Å and 2 Ag at 2.11 Å, and lies 0.4 Å off the site, and one Ag atom has moved 1.8 Å towards the defect's site. At a charge of 0, it has 1 B at 1.53 Å and 3 Ag at 2.01 to 2.15 Å, where O had 1 B at 1.35 Å and 2 Ag at 2.11 Å, and one Ag atom has moved 1.4 Å towards the defect's site. At a charge of +1, with one unpaired electron and 51% of the atoms' spin on one C and one Ag, it has 1 B at 1.54 Å and 3 Ag at 2.01 to 2.19 Å, where O had 1 B at 1.35 Å and 2 Ag at 2.11 Å, and one Ag atom has moved 1.3 Å towards the defect's site.", "At a charge of +1, DD-RSH-CAM leaves a force of 2.7 eV/Å, net of any in the perfect cell, on an atom, so that state might gain up to some tenths of an eV by relaxing.", "The remaining notes are on the crystal's structure and ground state.", "Another structure of this formula, one from the Materials Project in space group Pbcn, lies 63 meV per atom below the crystal."]}, "run_times": {"this_property": ["Our DFT code, r²SCAN DFPT permittivity and Born charges with their ground state (8 atoms, 135 k-points, further k-points of its own for the field's response): 23 s on 16 vCPUs (AMD EPYC).", "Our DFT code, RPA@r²SCAN dielectric matrix at one q-point with its ground state (8 atoms, 6 k-points, 1,025 empty bands, 150 eV screening cutoff): 16 s on 16 vCPUs (AMD EPYC).", "Our DFT code, DD-RSH-CAM single point (8 atoms, 80 k-points): 47 s on 16 vCPUs (Intel Xeon).", "Our DFT code, r²SCAN single point (8 atoms, 80 k-points): 17 s on 4 vCPUs (AMD EPYC 7R43).", "Our DFT code, HSE06 single point (8 atoms, 80 k-points): 35 s on 16 vCPUs (AMD EPYC).", "Our DFT code, r²SCAN single point with band energies (8 atoms, 240 k-points, bands at 4 k-points): 17 s on 4 vCPUs (AMD EPYC).", "Our DFT code, r²SCAN DFPT Γ-point phonons, permittivity and Born charges with their ground state (8 atoms, 135 k-points, further k-points of its own for the field's response): 34 s on 16 vCPUs (AMD EPYC).", "pydefect, finite-size charge corrections, 26 runs: 2 to 7 s each on 4 vCPUs, summing to 83 s.", "Its runs, timed or not, include those on the perfect crystal, and the semilocal search for the defect's structures."]}}